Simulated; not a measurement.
{"formula": "TiSn(PO4)2", "space_group": "P2_1/m", "property": "Bader charges", "method": {"name": "r²SCAN, with Bader's analysis of the density", "program": "our DFT code", "known_error": "In our tests on over 100 crystals, our DFT code's and VASP's mean charges of an element differed by 0.01 e in the median, and by about 0.3 e at most, in perchlorates, where our DFT code's match a calculation with all the electrons."}, "notes": ["Sites are numbered by element in the order of the structure's list, and are given only where an element's atoms differ by 0.05 e or more.", "A Bader charge is not an oxidation state: in a salt it's usually smaller, and in an alloy it also counts how the atoms share the space.", "Our own script averages the atoms' charges, and gives any maximum of the density on a bond between two like atoms of a non-metal or metalloid to those atoms.", "The values leave out spin–orbit coupling.", "The remaining notes are on the crystal's structure and ground state.", "The gap in r²SCAN is typically 20 to 30% too narrow, by our tests."], "structure": {"cell": {"a": 4.99, "b": 6.25, "c": 10.517, "beta": 100.52}, "sites": [["Ti", "2e", 0.1625, 0.25, 0.2021], ["Sn", "2e", 0.2719, 0.25, 0.6803], ["P", "2e", 0.8072, 0.25, 0.3752], ["P", "2e", 0.8806, 0.25, 0.8991], ["O", "2e", 0.1642, 0.25, 0.8662], ["O", "2e", 0.4986, 0.25, 0.3234], ["O", "2e", 0.867, 0.25, 0.5186], ["O", "2e", 0.9079, 0.25, 0.0488], ["O", "4f", 0.0543, 0.5675, 0.692], ["O", "4f", 0.28, 0.546, 0.1536]], "relaxed_in": "r²SCAN", "starting_structure": "a calculated one from the Alexandria database"}, "values": {"mean_charges_e": {"Ti": 2.39, "Sn": 1.57, "P": 3.87, "O": -1.46}, "charges_of_unlike_sites_e": {"O1": -1.5, "O2": -1.46, "O3": -1.53, "O4": -1.4, "O5": -1.45, "O6": -1.46}, "mean_basin_volumes_Å3": {"Ti": 7.5, "Sn": 22.7, "P": 2.8, "O": 15.5}}, "ground_state": {"method": "r²SCAN", "program": "our DFT code", "energy_above_hull_meV_per_atom": 73, "magnetic_order": "none"}, "run_times": {"this_property": ["Our DFT code, r²SCAN single point with Bader charges (24 atoms, 120 k-points): 16 s on 16 vCPUs (AMD EPYC)."]}}